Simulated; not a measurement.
{"series": "Planar faults in hcp Zn", "what_changes": "the fault or slip", "about": "These values are gathered from the members' own records, and the series may have further members that aren't given here. A pair of members is compared in the methods that have both. The methods disagree on it if two put it in opposite orders, each by more than any stated margin, and it's otherwise too close to tell if one is within that margin. Signs are counted likewise. A percentage is null where the mean size is within the margin. Agreement between methods doesn't show that they're right.", "quantities": [{"quantity": "the fault's energy, in mJ/m²", "methods_and_checks": [{"for": ["I1 stacking fault on (0 0 0 1)", "I2 stacking fault on (0 0 0 1)", "I3 (T2) stacking fault on (0 0 0 1)", "extrinsic stacking fault on (0 0 0 1)", "inclusion of four cubically stacked layers on (0 0 0 1)"], "about": "r²SCAN relaxed a member in our DFT code, with plane waves and PAW, and any other functional is a single point on that structure, scaled to its own volume but for HSE06 and TASK. Against measured intrinsic faults in eight fcc metals, three of them from compilations, the median error was 7% (11 mJ/m²) in r²SCAN, 9% in PBEsol and 21% in RPBE. Other stackings weren't checked, nor any hcp metal but Co."}, {"for": ["coherent twin boundary on (1 0 -1 1)", "coherent twin boundary on (1 0 -1 2)"], "about": "r²SCAN relaxed a member in our DFT code, with plane waves and PAW, and any other functional is a single point on that structure, scaled to its own volume but for HSE06 and TASK. Boundaries of this sort haven't been checked against measurements."}], "members": [{"member": "I1 stacking fault on (0 0 0 1)", "r2SCAN": 55.0, "PBEsol": 57.8, "RPBE": 41.8, "LDA": 59.0}, {"member": "I2 stacking fault on (0 0 0 1)", "r2SCAN": 124.0, "PBEsol": 135.0, "RPBE": 88.5, "LDA": 138.0}, {"member": "I3 (T2) stacking fault on (0 0 0 1)", "r2SCAN": 104.0, "PBEsol": 109.0, "RPBE": 76.9, "LDA": 112.0}, {"member": "coherent twin boundary on (1 0 -1 1)", "r2SCAN": 198.0, "PBEsol": 218.0, "RPBE": 159.0, "LDA": 221.0}, {"member": "coherent twin boundary on (1 0 -1 2)", "r2SCAN": 197.0, "PBEsol": 163.0, "RPBE": 149.0, "LDA": 182.0, "r2SCAN in VASP": 191.0}, {"member": "extrinsic stacking fault on (0 0 0 1)", "r2SCAN": 192.0, "PBEsol": 202.0, "RPBE": 128.0, "LDA": 210.0}, {"member": "inclusion of four cubically stacked layers on (0 0 0 1)", "r2SCAN": 258.0, "PBEsol": 269.0, "RPBE": 167.0, "LDA": 280.0}], "agreement": {"margin": 2.0, "all methods": {"on_each_member's_sign": {"agree": 7, "disagree": 0}, "on_each_pair's_order": {"agree": 19, "disagree": 1, "too_close_to_tell": 1}}, "PBEsol against r2SCAN": {"on_each_member's_sign": {"agree": 7, "disagree": 0}, "on_each_pair's_order": {"agree": 19, "disagree": 1, "too_close_to_tell": 1}, "mean_difference": 3.69, "mean_absolute_difference_as_percent_of_the_mean_size": 8.3, "mean_absolute_difference_in_changes_between_members_as_percent_of_their_mean_size": 21.2}, "RPBE against r2SCAN": {"on_each_member's_sign": {"agree": 7, "disagree": 0}, "on_each_pair's_order": {"agree": 20, "disagree": 0, "too_close_to_tell": 1}, "mean_difference": -45.4, "mean_absolute_difference_as_percent_of_the_mean_size": 28.2, "mean_absolute_difference_in_changes_between_members_as_percent_of_their_mean_size": 36.7}, "LDA against r2SCAN": {"on_each_member's_sign": {"agree": 7, "disagree": 0}, "on_each_pair's_order": {"agree": 19, "disagree": 1, "too_close_to_tell": 1}, "mean_difference": 10.6, "mean_absolute_difference_as_percent_of_the_mean_size": 9.2, "mean_absolute_difference_in_changes_between_members_as_percent_of_their_mean_size": 18.4}}}]}